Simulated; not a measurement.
{"formula": "HfZr2Ni2Rh2As4", "space_group": "Pm", "property": "relaxed structure and formation energy", "method": {"name": "r²SCAN", "program": "dft", "known_error": "On compounds other than oxides and halides in our tests, it missed measured formation enthalpies by 0.06 eV per atom and volumes by 1.6% on average. Its competing phases and elements may have used any of our builds. Put on one zero, their energies agreed within 0.13 meV per atom in nine of ten, but about one magnetic run in fifty ended in another state."}, "notes": ["A learned potential took the relaxation's first steps, and DFT finished it. No distortion of lower symmetry was looked for, except any that an order of spins or orbitals brings, so the crystal may be unstable against one.", "The values with spin–orbit coupling rest on a further run, with no atom moved. All the others leave it out.", "The hull is built from a list of measured and predicted phases of these elements, in the same method. Most of those were relaxed by a learned potential and then loosely by DFT, which in a few left the potential's cell as it was.", "In our tests the cohesive energies of 22 transition metals missed by 0.4 eV per atom on average, and a compound carries its elements' errors in proportion.", "The states at the Fermi level are averaged over about 0.1 eV.", "A label such as Zr1 counts that element's sites, in the structure's order.", "Our list of phases has no other structure of this formula, so none was compared."], "structure": {"cell": {"a": 6.501, "b": 3.856, "c": 7.339, "beta": 90.58}, "sites": [["Hf", "1a", 0, 0, 0], ["Zr", "1b", 0.0631, 0.5, 0.632], ["Zr", "1b", 0.5436, 0.5, 0.4829], ["Ni", "1a", 0.8881, 0, 0.3703], ["Ni", "1b", 0.1508, 0.5, 0.2558], ["Rh", "1a", 0.3587, 0, 0.7469], ["Rh", "1b", 0.6867, 0.5, 0.8742], ["As", "1a", 0.2635, 0, 0.4064], ["As", "1a", 0.762, 0, 0.6795], ["As", "1b", 0.3088, 0.5, 0.9612], ["As", "1b", 0.7848, 0.5, 0.1971]], "relaxed_in": "r²SCAN", "before_relaxation": {"source": "a calculated one from the Open Quantum Materials Database", "space_group": "Pm", "cell": {"a": 6.522, "b": 3.873, "c": 7.414, "beta": 90.5}, "sites": [["Hf", "1a", 0, 0, 0], ["Zr", "1b", 0.0643, 0.5, 0.6319], ["Zr", "1b", 0.5468, 0.5, 0.4867], ["Ni", "1a", 0.889, 0, 0.3705], ["Ni", "1b", 0.1514, 0.5, 0.2551], ["Rh", "1a", 0.3606, 0, 0.7492], ["Rh", "1b", 0.6866, 0.5, 0.8767], ["As", "1a", 0.2672, 0, 0.4068], ["As", "1a", 0.7643, 0, 0.6813], ["As", "1b", 0.3096, 0.5, 0.9616], ["As", "1b", 0.7827, 0.5, 0.1977]]}}, "values": {"formation_energy_eV_per_atom": -0.884, "energy_above_hull_meV_per_atom": 73, "cohesive_energy_eV_per_atom": 5.38, "band_gap_eV": 0.0, "states_at_fermi_level_per_eV_per_atom": 0.68, "unenhanced_sommerfeld_coefficient_mJ_per_K2_per_mol_of_atoms": 1.59, "density_g_per_cm3": 8.88, "volume_Å3_per_atom": 16.72, "magnetic_order": "none", "formation_energy_with_spin_orbit_eV_per_atom": -0.883, "band_gap_with_spin_orbit_eV": 0.0, "states_at_fermi_level_with_spin_orbit_per_eV_per_atom": 0.67, "dimensions_of_bonding": 3, "is_polar": true, "nearest_neighbours_Å": {"Ni–As": 2.34, "Rh–As": 2.45, "Zr–As": 2.63, "Hf–As": 2.79}, "neighbours": {"Hf": "5 As (2 at 2.79 and 3 at 2.80 Å), 3 Ni (1 at 2.82 and 2 at 2.86 Å), 3 Rh (2 at 2.95 and 1 at 3.00 Å) and 2 Zr at 3.35 Å [1 more As at 3.42 Å]", "Zr1": "5 As (2 at 2.77, 2 at 2.86 and 1 at 2.88 Å), 3 Ni (1 at 2.82 and 2 at 2.94 Å), 3 Rh (2 at 2.84 and 1 at 3.04 Å), 2 Zr at 3.32 and 3.54 Å and 2 Hf at 3.35 Å [1 more As at 3.65 Å]", "Zr2": "5 As (1 at 2.63, 2 at 2.71 and 2 at 2.79 Å), 3 Rh (2 at 2.99 and 1 at 3.01 Å), 3 Ni (1 at 3.03 and 2 at 3.07 Å) and 2 Zr at 3.32 and 3.54 Å", "Ni1": "4 As (2 at 2.40, 1 at 2.42 and 1 at 2.45 Å), 2 Ni at 2.71 Å, 1 Hf at 2.82 Å and 4 Zr (2 at 2.94 and 2 at 3.07 Å) [NiAs₄ tetrahedron, angles 104 to 114°]", "Ni2": "4 As (2 at 2.34, 1 at 2.40 and 1 at 2.41 Å), 2 Ni at 2.71 Å, 2 Zr at 2.82 and 3.03 Å and 2 Hf at 2.86 Å [NiAs₄ tetrahedron, angles 106 to 113°]", "Rh1": "4 As (2 at 2.51, 1 at 2.57 and 1 at 2.67 Å), 4 Zr (2 at 2.84 and 2 at 2.99 Å), 1 Hf at 3.00 Å and 2 Rh at 3.02 Å", "Rh2": "4 As (3 at 2.45 and 1 at 2.54 Å), 2 Hf at 2.95 Å, 2 Zr at 3.01 and 3.04 Å and 2 Rh at 3.02 Å", "As1": "3 Ni (2 at 2.34 and 1 at 2.45 Å), 1 Rh at 2.57 Å and 4 Zr (2 at 2.71 and 2 at 2.86 Å)", "As2": "1 Ni at 2.42 Å, 3 Rh (2 at 2.45 and 1 at 2.67 Å), 4 Zr (2 at 2.77 and 2 at 2.79 Å) and 1 Hf at 2.80 Å", "As3": "1 Ni at 2.40 Å, 3 Rh (2 at 2.51 and 1 at 2.54 Å), 2 Hf at 2.80 Å and 1 Zr at 2.88 Å", "As4": "3 Ni (2 at 2.40 and 1 at 2.41 Å), 1 Rh at 2.45 Å, 1 Zr at 2.63 Å and 2 Hf at 2.79 Å"}, "shortest_distances_of_other_pairs_Å": {"Hf–Hf": 3.86}, "lowest_mixture_of_other_formulas": [{"formula": "Zr2Ni3As3", "space_group": "Pnma", "share_of_atoms": 0.455, "formation_energy_eV_per_atom": -0.861, "structure_is_from": "OQMD"}, {"formula": "HfRhAs", "space_group": "F-43m", "share_of_atoms": 0.273, "formation_energy_eV_per_atom": -1.073, "structure_is_from": "Alexandria"}, {"formula": "ZrRhAs", "space_group": "Pnma", "share_of_atoms": 0.204, "formation_energy_eV_per_atom": -1.164, "structure_is_by_analogy": true}, {"formula": "RhAs2", "space_group": "P2_1/c", "share_of_atoms": 0.034, "formation_energy_eV_per_atom": -0.568, "structure_is_from": "the Materials Project"}, {"formula": "NiRhAs", "space_group": "P4/nmm", "share_of_atoms": 0.034, "formation_energy_eV_per_atom": -0.427, "structure_is_from": "the Materials Project"}], "energy_above_that_mixture_meV_per_atom": 73}, "notes_on_the_results": {"notes": ["Through its 5 As, Hf shares edges with 2 Hf, 2 Zr, 3 Ni and 3 Rh, and corners with 4 Zr, 3 Ni and 5 Rh. Through its 5 As, Zr1 shares edges with 2 Hf, 4 Zr, 3 Ni and 3 Rh, and corners with 4 Zr (Zr–As–Zr 132 to 141°), 3 Ni and 5 Rh. Through its 5 As, Zr2 shares edges with 4 Zr, 3 Ni and 3 Rh, and corners with 4 Hf, 4 Zr (Zr–As–Zr 132 to 141°), 5 Ni and 3 Rh. Through its 4 As, Ni1 shares edges with 1 Hf, 4 Zr and 2 Ni, and corners with 3 Hf, 2 Zr, 2 Ni (Ni–As–Ni 107°) and 6 Rh. Through its 4 As, Ni2 shares edges with 2 Hf, 2 Zr and 2 Ni, and corners with 6 Zr, 2 Ni (Ni–As–Ni 111°) and 6 Rh. Through its 4 As, Rh1 shares edges with 1 Hf, 4 Zr and 2 Rh, and corners with 3 Hf, 2 Zr, 6 Ni and 2 Rh (Rh–As–Rh 100°). Through its 4 As, Rh2 shares edges with 2 Hf, 2 Zr and 2 Rh, and corners with 2 Hf, 6 Zr, 6 Ni and 2 Rh (Rh–As–Rh 104°).", "The formation energy is relative to hcp Hf, ω-Zr (lower in r²SCAN than its usual form), ferromagnetic fcc Ni, fcc Rh and black As (not its usual form).", "No lower state came from starting with parallel or opposed spins."]}, "run_times": {"relaxation_and_ground_state": ["The learned potential PET-OMat, first guess at the structure, which DFT may not use (11 atoms): 13 s on 4 vCPUs (Intel Xeon).", "r²SCAN single point, 4 runs (11 atoms): from 31 s (180 k-points, light settings) to 53 s (48 k-points, spin-polarised) on 4 vCPUs (Intel Xeon), summing to 2.5 min.", "r²SCAN single point, 9 runs: from 15 s (11 atoms, 192 k-points, spin-polarised, light settings) to 62 s (22 atoms, 90 k-points, spin-polarised, light settings) on 16 vCPUs (Intel Xeon), summing to 5.2 min.", "r²SCAN relaxation (11 atoms, 210 k-points, 7 steps): 42 s on 16 vCPUs (Intel Xeon).", "r²SCAN single point with band energies (11 atoms, 240 k-points, bands at 334 k-points): 39 s on 16 vCPUs (Intel Xeon).", "r²SCAN single point with density of states (11 atoms, 96 k-points, 768-point k-mesh for the density of states): 26 s on 16 vCPUs (Intel Xeon).", "r²SCAN+SOC single point with density of states (11 atoms, 96 k-points, 768-point k-mesh for the density of states): 2.2 min on 16 vCPUs (Intel Xeon).", "Together these used 2.6 vCPU-hours."]}}